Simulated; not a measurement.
{"step": "Ti(N(CH3)2)2NCl* + H* → Ti(N(CH3)2)2N* + HCl*", "face": "TiN(100)", "about": "Part of a network of reactions for the thermal atomic layer deposition of TiN on itself. The slab was cut from the crystal at rev-vdW-DF2's lattice (a = 4.230 Å), and is 6.4 Å thick, with its lowest 50% of atoms held and N and Ti outermost. In rev-vdW-DF2 it had the lowest surface energy of 6 endings with the film's own formula, of 6 low-index faces that aren't polar, each in its smallest cell. In rev-vdW-DF2's tests of this slab with Cl, CO and an adatom, a finer k-mesh than the energies' moved an energy of adsorption by up to 0.03 eV (1.4%), a wider cell (where the site was the same) by 0.010 eV (0.5%), and more held layers by 0.12 eV (6.2%), where the percentages are of those energies' mean size. Its low work function can bring the program's warning of density in the vacuum, but 7.5 Å more vacuum moved the energies of NH₃, NH₂ and Br by under 0.001 eV (0.1% of their binding). Vibrations are taken on a rigid slab, so by the reduced mass the stretch of a bond to one of its N, other than H's, can be a quarter or more too low.", "method": "Plane-wave PAW DFT in our DFT code. rev-vdW-DF2 made the structures and vibrations, from starts that learned potentials proposed, and r²SCAN+rVV10, optB88-vdW and RPBE are single points on those structures. optB88-vdW is close kin to rev-vdW-DF2, so their agreement shows little, and RPBE has no dispersion, so it binds large fragments too weakly. A star marks what is adsorbed. Each fragment is alone in its cell on a clean face, where a film that grows is crowded and rough. Energies are electronic, with no zero-point energy unless they say so. The slab is Ti48N48, with its lowest 48 atoms held, in a cell of 1.07 nm² by 25 Å, with a dipole correction. Its k-mesh is 2×2 shifted for structures and 3×3 for energies, which are extrapolated from a Gaussian smearing of 0.2 eV. Each energy had a search for lower electronic states. rev-vdW-DF2's also tested for a magnet, and the other methods have spin only where it found one. Reactants and products are each at their lowest found, and apart, from runs that aren't among those timed here.", "search": "The learned potential PET-MAD began 36 scans and 80 guesses with the bonds half made, and refined the lowest.", "known_errors": ["Against 9 binding energies of H, O and small molecules on Ru, Rh and Ir, derived from measurements, the mean absolute error was 0.33 eV (29% of the mean size) in rev-vdW-DF2, 0.49 (43%) in r²SCAN+rVV10, 0.33 (29%) in optB88-vdW and 0.29 (25%) in RPBE. In rev-vdW-DF2, all of them were too strong. RPBE's error is mostly that of NH₃ and two alkanes, which it binds too weakly or not at all. In rev-vdW-DF2, 7 differences between them of over 0.2 eV (0.61 on average) were 25% off, and 100% had the right sign. So rev-vdW-DF2 missed our pass mark (0.2 eV and 25%, with differences under 50% off and 85% right in sign). Trends between faces are barely tested. No measured case had a halogen, a precursor or a large ligand, or was on Mo or a compound.", "In all 26 whole reactions that were checked against tabulated enthalpies (of metal halides, carbonyls and RuO₄), all four methods put the way from the gaseous precursor to the film too far uphill, by a mean 1.6 to 1.9 eV a molecule (47% to 57% of the mean size). Their spread doesn't show this error, and how it's shared among the steps is unknown.", "A random 162 steps were searched again on PET-MAD alone, about three times as hard and from another seed. In rev-vdW-DF2 its top was over 0.1 eV lower (about 14% of a typical barrier) in 24, and that much higher in 11. Only 10 of the lower ones were converged saddles that lead to the products, and those were at most 0.5 eV lower.", "As a test of the program alone, VASP made r²SCAN+rVV10 single points on the same structures for 1099 steps of smaller fragments without spin. Its barriers differed from our DFT code's by a mean 0.004 eV (0.6% of their mean size), and by at most 0.03."], "outcome": "Its barrier is unknown, which doesn't show that the step is slow. The search with the potential found no path from these reactants to these products.", "notes": ["HCl* has no energy, as it relaxed to Cl* + H*."], "run_times": ["a search for a fragment's poses with the learned potential PET-MAD (117 atoms): 862 s on 16 vCPUs (Intel Xeon).", "a search for a step's saddles with the learned potential PET-MAD (118 atoms): 3,870 s on 16 vCPUs (Intel Xeon)."]}